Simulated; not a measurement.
{"material": "amorphous SiO₂/largely crystalline HfO₂ with an oxide layer of 75% Lu and 25% Al", "family": "dipole layers between amorphous silica and largely crystalline hafnia", "design": {"dopant": "Al", "codopant": "Lu", "share": 75}, "added_cations_1e14_per_cm2": {"Al": 1.81, "Lu": 5.44}, "method": "Learned potentials made this structure. NEP89 quenched the two films, and PET-MAD relaxed them, and then, with every mass set to 25 u, melted the middle of the stack at 5000 K, held it at 3200 K for 4.5 ps, cooled it to 1400 K in 9 ps and then to 100 K, and relaxed it. r²SCAN at 500 eV (PAW, Γ point, dipole correction) then relaxed it for up to 12 steps, towards 0.12 eV/Å. Atoms tagged 0 stayed where the potentials put them, and those tagged 2 moved as one body. The undoped stacks' and crystalline oxides' values were calculated beforehand in the DFT code, with the same PAW files. A threshold shift is the vacuum step of a blank, which is the same stack with a layer of HfO₂, less this stack's.", "check_against_measurements": "This method missed its check: for six elements, differences between mean shifts were 0.32 V off, where 0.25 was allowed and predicting no change gives 0.44. That supports a large change's direction, and not its size. The other quantities are unchecked. Measured with Al alone, in other stacks: +40 mV for each 10¹⁴/cm² (Suarez-Segovia et al., IEEE Electron Device Letters), and +0.12 V for 0.56 nm of its oxide (Zheng et al., IEEE Transactions on Electron Devices, 2022). No measured shift was compared for Lu.", "limits": "There is no silicon channel, gate metal or fixed charge, and the layer was put at the interface by hand. The potentials have no explicit long-range electrostatics. PET-MAD's energies favour large dipoles more than r²SCAN's do, so it probably exaggerates differences between layers. The slab's free faces can set its gap. The melt's height is fixed by an assumed volume for each oxide, which the added thickness mostly repeats.", "note": "This is one small glass. Its step scatters from glass to glass by 0.6 to 1.2 V, depending on the layer, so only the mean of many is a prediction. A state's shares are as the DFT code divides it among the atoms, and another division would give other shares.", "zero_of_the_shifts": "The blank only adds HfO₂ to HfO₂, which should shift nothing, yet its vacuum step lies 0.26 ± 0.05 V from that of the stack with no layer, for an unknown cause. So the zero of these shifts is unsure by about that much, and those from the blank were mostly more negative than the measured ones. This layer's mean shift is negative from the blank and positive from the stack with no layer, so the calculation doesn't show which way it moves a threshold.", "threshold_shift_of_all_cells_V": {"mean": -0.116, "standard_error": 0.075, "cells": 128, "mean_from_the_stack_with_no_layer": 0.149}, "r2SCAN": {"vacuum_step_hafnia_less_silica_eV": -1.479, "slab_gap_eV": 4.102, "highest_filled_state_shares": {"Si": 0.02, "O": 0.9, "Hf": 0.0, "Lu": 0.08, "Al": 0.0}, "lowest_empty_state_shares": {"Si": 0.0, "O": 0.4, "Hf": 0.6, "Lu": 0.0, "Al": 0.0}, "threshold_shift_V": -0.137, "largest_force_left_eV_per_angstrom": 0.088, "dopants": {"Al": {"effective_coordination_number": 3.79, "oxygen_bond_angstrom": 1.756, "share_of_its_oxygens_on_Si": 0.25, "share_of_its_oxygens_on_Hf": 0.62}, "Lu": {"effective_coordination_number": 5.17, "oxygen_bond_angstrom": 2.185, "share_of_its_oxygens_on_Si": 0.42, "share_of_its_oxygens_on_Hf": 0.54}}, "Si_O_Si_bridges": 43, "oxygens_on_one_Si": 11, "O_O_bonds": 0}, "structure_from_the_learned_potentials": {"cell_angstrom": [10.5, 10.5, 29.0], "elements": "Si O Si O O O O O O Si O O O O Si Si O Si O Si O O O O Si O Si Si O O Si O O Si Si Si O O O Si O Si O O O Si Si Si Si O O O O O O O O O O O Si Si O O Si O O Si O O O O Hf O O O O O O O O O O O Hf Hf Hf O Hf O O O O O Hf Hf O O Hf O Hf O O O Hf O O O O Hf Hf O O Hf O O O O Hf Hf O O Hf Hf O O Hf O O Hf O O O Hf Hf O O O Hf O Hf O Hf O O O O Lu O O Lu O Lu Al O O O O Al O Lu Lu O Lu", "tags": "11101010110010101110000110000110000010011010110111100110111000100001110011112122211211121222111221212222121122212221211121121112211112211221222211111111111111111111", "positions_angstrom": [[5.393, 8.354, 11.941], [9.713, 2.114, 10.553], [5.993, 7.4, 16.176], [9.895, 1.526, 6.314], [8.79, 3.176, 12.864], [2.95, 8.216, 5.591], [4.395, 7.339, 15.904], [3.954, 6.67, 9.016], [1.722, 3.002, 10.842], [9.617, 1.856, 13.431], [7.539, 0.433, 5.545], [5.524, 9.154, 5.516], [1.142, 6.591, 11.979], [8.316, 4.594, 7.957], [9.584, 0.537, 10.867], [4.426, 3.384, 8.839], [3.405, 2.222, 12.871], [7.206, 4.572, 9.199], [0.511, 10.354, 10.513], [0.412, 2.685, 6.856], [1.203, 8.597, 7.503], [1.874, 0.763, 8.481], [1.94, 2.366, 6.44], [9.307, 6.563, 11.579], [7.72, 6.496, 11.46], [10.326, 4.081, 6.291], [7.068, 9.426, 5.986], [8.041, 10.284, 8.586], [0.317, 2.795, 8.485], [5.178, 8.652, 10.323], [2.003, 10.417, 9.884], [9.375, 7.399, 7.537], [2.1, 6.208, 7.086], [9.219, 7.242, 5.919], [4.06, 9.236, 6.246], [2.875, 1.327, 7.291], [0.593, 2.534, 13.546], [3.12, 4.274, 8.511], [8.546, 5.795, 5.594], [7.339, 3.616, 12.182], [5.246, 9.668, 12.84], [1.636, 7.568, 6.313], [6.946, 7.782, 11.966], [5.764, 4.244, 8.486], [7.334, 3.577, 10.551], [3.131, 2.276, 11.288], [8.265, 1.59, 6.422], [4.039, 8.281, 9.26], [0.26, 6.484, 10.593], [4.333, 2.975, 10.421], [8.2, 10.4, 10.213], [0.289, 7.352, 5.386], [3.415, 0.221, 6.247], [7.426, 5.258, 12.661], [2.627, 8.931, 9.783], [9.588, 9.929, 8.25], [10.282, 4.636, 10.599], [3.014, 0.712, 10.863], [9.401, 0.551, 12.472], [7.849, 1.303, 8.001], [10.303, 8.498, 8.3], [2.657, 5.803, 8.56], [1.44, 6.002, 9.539], [7.112, 9.356, 7.618], [8.732, 4.411, 6.413], [4.313, 8.902, 7.797], [8.168, 8.371, 5.385], [0.308, 3.188, 10.032], [1.846, 10.173, 13.931], [10.353, 7.869, 9.784], [4.19, 2.051, 7.937], [7.878, 3.098, 5.92], [2.361, 6.62, 19.509], [4.257, 1.753, 15.451], [0.964, 7.955, 18.9], [5.989, 6.291, 17.531], [0.618, 4.238, 23.614], [6.349, 8.918, 19.34], [4.119, 4.239, 23.614], [0.618, 9.488, 23.615], [9.37, 1.829, 21.605], [1.64, 1.53, 16.36], [5.658, 3.697, 18.106], [7.619, 9.486, 23.614], [7.434, 9.969, 18.086], [4.15, 4.816, 17.381], [5.695, 7.161, 19.461], [4.12, 9.487, 23.614], [0.5, 5.899, 16.171], [5.87, 9.804, 21.795], [5.867, 1.831, 21.605], [9.37, 9.804, 21.794], [0.585, 5.735, 20.02], [4.299, 1.172, 19.486], [0.586, 0.271, 15.248], [2.368, 8.337, 23.185], [4.116, 7.047, 23.552], [2.1, 4.916, 13.705], [9.37, 3.087, 23.187], [0.423, 0.551, 19.994], [4.12, 5.672, 22.084], [7.621, 4.238, 23.615], [7.622, 7.045, 23.555], [4.12, 1.797, 23.561], [9.54, 6.948, 19.422], [2.369, 4.556, 21.796], [0.162, 3.103, 18.591], [3.099, 3.073, 17.724], [9.37, 4.551, 21.792], [5.87, 3.087, 23.188], [9.37, 8.336, 23.186], [3.827, 7.835, 18.609], [0.619, 7.045, 23.559], [4.121, 0.425, 22.089], [2.363, 7.083, 21.601], [4.172, 5.685, 19.912], [0.62, 1.796, 23.56], [3.827, 9.901, 16.047], [9.414, 1.918, 19.481], [2.862, 8.417, 16.845], [2.371, 1.834, 21.606], [9.524, 6.013, 17.591], [0.375, 9.832, 18.439], [2.369, 3.089, 23.189], [1.037, 4.044, 16.053], [2.3, 5.779, 17.655], [3.785, 0.973, 17.476], [5.87, 4.554, 21.796], [5.87, 7.08, 21.603], [6.052, 2.083, 19.421], [7.884, 3.232, 19.295], [9.28, 0.623, 17.866], [7.565, 0.714, 19.903], [7.62, 0.422, 22.087], [0.619, 5.674, 22.085], [0.612, 9.272, 16.47], [4.381, 4.371, 15.513], [7.619, 1.795, 23.557], [0.621, 0.424, 22.088], [7.614, 6.14, 19.74], [7.622, 5.671, 22.085], [9.372, 7.08, 21.603], [5.869, 8.337, 23.184], [2.37, 9.808, 21.797], [6.901, 6.791, 15.018], [6.063, 1.006, 17.615], [7.576, 4.233, 15.719], [5.952, 2.953, 15.166], [6.692, 8.767, 16.663], [9.313, 1.203, 14.87], [3.876, 0.216, 13.946], [6.242, 2.929, 13.09], [0.201, 4.723, 12.847], [1.356, 2.979, 17.406], [9.054, 8.752, 18.773], [7.23, 6.006, 9.984], [4.363, 7.222, 12.427], [9.709, 5.702, 14.559], [7.942, 5.525, 14.566], [1.773, 7.247, 15.444], [2.58, 3.138, 14.669], [2.627, 6.889, 13.434], [2.425, 10.117, 18.132], [7.643, 4.732, 17.861]]}, "structure_after_r2SCAN": {"cell_angstrom": [10.5, 10.5, 29.0], "elements": "Si O Si O O O O O O Si O O O O Si Si O Si O Si O O O O Si O Si Si O O Si O O Si Si Si O O O Si O Si O O O Si Si Si Si O O O O O O O O O O O Si Si O O Si O O Si O O O O Hf O O O O O O O O O O O Hf Hf Hf O Hf O O O O O Hf Hf O O Hf O Hf O O O Hf O O O O Hf Hf O O Hf O O O O Hf Hf O O Hf Hf O O Hf O O Hf O O O Hf Hf O O O Hf O Hf O Hf O O O O Lu O O Lu O Lu Al O O O O Al O Lu Lu O Lu", "tags": "11101010110010101110000110000110000010011010110111100110111000100001110011112122211211121222111221212222121122212221211121121112211112211221222211111111111111111111", "positions_angstrom": [[5.389, 8.365, 11.887], [9.699, 2.092, 10.549], [5.648, 7.372, 15.907], [9.895, 1.526, 6.314], [8.667, 3.227, 12.765], [2.95, 8.216, 5.591], [4.057, 7.346, 15.534], [3.954, 6.67, 9.016], [1.731, 2.95, 10.766], [9.475, 1.934, 13.34], [7.539, 0.433, 5.545], [5.524, 9.154, 5.516], [1.093, 6.644, 11.978], [8.316, 4.594, 7.957], [9.589, 0.513, 10.856], [4.426, 3.384, 8.839], [3.337, 2.198, 12.814], [7.197, 4.586, 9.166], [0.528, 10.35, 10.522], [0.412, 2.685, 6.856], [1.203, 8.597, 7.503], [1.874, 0.763, 8.481], [1.94, 2.366, 6.44], [9.259, 6.515, 11.523], [7.673, 6.503, 11.396], [10.326, 4.081, 6.291], [7.068, 9.426, 5.986], [8.041, 10.284, 8.586], [0.317, 2.795, 8.485], [5.2, 8.685, 10.274], [2.012, 10.402, 9.875], [9.375, 7.399, 7.537], [2.1, 6.208, 7.086], [9.219, 7.242, 5.919], [4.06, 9.236, 6.246], [2.875, 1.327, 7.291], [0.48, 2.53, 13.402], [3.12, 4.274, 8.511], [8.546, 5.795, 5.594], [7.211, 3.631, 12.099], [5.243, 9.677, 12.789], [1.636, 7.568, 6.313], [6.946, 7.805, 11.927], [5.764, 4.244, 8.486], [7.304, 3.572, 10.482], [3.126, 2.258, 11.227], [8.265, 1.59, 6.422], [4.037, 8.279, 9.252], [0.257, 6.508, 10.581], [4.349, 2.974, 10.417], [8.198, 10.382, 10.213], [0.289, 7.352, 5.386], [3.415, 0.221, 6.247], [7.275, 5.268, 12.549], [2.618, 8.91, 9.776], [9.588, 9.929, 8.25], [10.296, 4.62, 10.575], [3.058, 0.679, 10.836], [9.396, 0.53, 12.473], [7.849, 1.303, 8.001], [10.303, 8.498, 8.3], [2.657, 5.803, 8.56], [1.439, 6.028, 9.534], [7.112, 9.356, 7.618], [8.732, 4.411, 6.413], [4.313, 8.902, 7.797], [8.168, 8.371, 5.385], [0.297, 3.168, 10.028], [1.761, 10.0, 13.731], [10.333, 7.892, 9.79], [4.19, 2.051, 7.937], [7.878, 3.098, 5.92], [1.987, 6.594, 19.255], [4.03, 1.709, 15.309], [0.599, 7.893, 18.543], [5.618, 6.292, 17.276], [0.258, 4.21, 23.357], [5.948, 8.916, 19.065], [3.76, 4.21, 23.357], [0.259, 9.459, 23.358], [9.011, 1.801, 21.348], [1.363, 1.446, 16.076], [5.322, 3.687, 17.984], [7.259, 9.458, 23.357], [7.085, 9.942, 17.827], [3.818, 4.748, 17.24], [5.335, 7.154, 19.205], [3.761, 9.459, 23.357], [0.199, 5.848, 16.079], [5.51, 9.776, 21.538], [5.508, 1.803, 21.348], [9.011, 9.776, 21.537], [0.221, 5.73, 19.78], [3.987, 1.102, 19.245], [0.369, 0.194, 14.882], [2.009, 8.308, 22.928], [3.756, 7.019, 23.295], [2.032, 4.898, 13.586], [9.01, 3.059, 22.93], [0.06, 0.474, 19.739], [3.76, 5.644, 21.827], [7.262, 4.209, 23.358], [7.262, 7.017, 23.298], [3.761, 1.769, 23.304], [9.179, 6.942, 19.183], [2.009, 4.528, 21.539], [-0.153, 3.034, 18.336], [2.751, 3.003, 17.449], [9.01, 4.523, 21.535], [5.51, 3.058, 22.931], [9.01, 8.308, 22.929], [3.463, 7.776, 18.316], [0.26, 7.017, 23.302], [3.761, 0.397, 21.832], [2.004, 7.054, 21.344], [3.811, 5.672, 19.658], [0.26, 1.768, 23.303], [3.623, 9.869, 15.892], [9.083, 1.87, 19.223], [2.526, 8.44, 16.603], [2.011, 1.806, 21.35], [9.147, 5.96, 17.407], [0.001, 9.806, 18.14], [2.01, 3.06, 22.932], [0.701, 3.995, 15.799], [1.937, 5.631, 17.482], [3.454, 0.936, 17.255], [5.511, 4.526, 21.54], [5.511, 7.052, 21.346], [5.736, 2.043, 19.204], [7.562, 3.19, 19.09], [8.918, 0.594, 17.617], [7.231, 0.661, 19.666], [7.261, 0.394, 21.83], [0.259, 5.646, 21.828], [0.277, 9.282, 16.172], [4.198, 4.334, 15.397], [7.26, 1.767, 23.3], [0.261, 0.396, 21.831], [7.245, 6.134, 19.5], [7.262, 5.643, 21.828], [9.013, 7.051, 21.346], [5.51, 8.309, 22.928], [2.011, 9.78, 21.54], [6.596, 6.745, 14.797], [5.797, 1.036, 17.369], [7.326, 4.233, 15.581], [5.76, 2.87, 15.08], [6.347, 8.741, 16.403], [9.129, 1.32, 14.778], [3.742, 0.168, 13.774], [6.126, 2.927, 13.004], [0.088, 4.791, 12.807], [1.001, 2.889, 17.115], [8.695, 8.732, 18.519], [7.191, 6.032, 9.918], [4.331, 7.243, 12.324], [9.453, 5.723, 14.447], [7.703, 5.515, 14.428], [1.445, 7.189, 15.323], [2.409, 3.11, 14.54], [2.638, 6.866, 13.449], [2.062, 10.081, 17.885], [7.295, 4.725, 17.69]]}, "run_times": ["melt and quench of 2 cells with the learned potential PET-MAD, 64 runs (164 atoms): 2,341 to 5,345 s each on 4 vCPUs (AMD EPYC, Intel Xeon).", "r²SCAN relaxation, 128 runs (164 atoms): 129 to 1,800 s each on 16 vCPUs (AMD EPYC, Intel Xeon).", "HSE06 single point, 4 runs (164 atoms): 453 to 1,175 s each on 16 vCPUs (AMD EPYC, Intel Xeon)."]}